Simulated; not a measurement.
{"formula": "Zn3Se2S", "space_group": "Cc", "property": "point defect", "of": {"defect": "F on S's site"}, "method": {"name": "DD-RSH-CAM supercell at one k-point, with the atoms held where r²SCAN left them after a search in PBEsol, and corrected for its size", "program": "VASP 6.6.1, with our DFT code for the band gap and the permittivities, and pydefect 0.10.1 for the correction", "known_error": "Seventeen donors' levels were 0.19 eV from measured ones on average, but the six deeper than 0.1 eV were 0.4 off and the worst 1.7."}, "notes": ["Charges from +1 to −1 were calculated, in a supercell of 48 atoms whose images lie 10.4 Å apart. There, at one mean-value k-point, away from Γ, VASP relaxed twelve defect structures with PBEsol, and then, with r²SCAN, the best at each charge that the defect held. A relaxation stops, often at its first step in the second functional, once it is predicted to gain under 4 meV more in the first or 8 meV in the second, and that gain is counted. One that runs out of steps may have up to 50 meV left. The size correction (after Kumagai and Oba) uses a static permittivity of 9.2.", "Only the nearest neighbours are listed, so longer bonds may be left out.", "The remaining notes are on the crystal's structure and ground state.", "The gap in r²SCAN is typically 20 to 30% too narrow, by our tests."], "structure": {"cell": {"a": 6.825, "b": 11.823, "c": 6.822, "beta": 109.44}, "sites": [["Zn", "4a", 0, 0.0775, 0], ["Zn", "4a", 0.0034, 0.2432, 0.513], ["Zn", "4a", 0.0186, 0.4165, 0.0135], ["Se", "4a", 0.3817, 0.084, 0.1335], ["Se", "4a", 0.3826, 0.2521, 0.6334], ["S", "4a", 0.3823, 0.4187, 0.1342]], "relaxed_in": "r²SCAN", "starting_structure": "a calculated one from the Alexandria database"}, "values": {"host_band_gap_eV": 3.31, "stable_charges": [1, -1], "transition_levels": [{"charges": "+1/-1", "above_valence_band_eV": 2.62, "below_conduction_band_eV": 0.69}]}, "ground_state": {"method": "r²SCAN", "program": "our DFT code", "energy_above_hull_meV_per_atom": 5, "magnetic_order": "none"}, "notes_on_the_results": {"notes": ["VASP then ran DD-RSH-CAM on three of the defect's structures and on the perfect cell, with the atoms held. Those are the states that were stable in r²SCAN or might become so, and the hybrid hasn't tested any other charge. The valence-band top is the perfect cell's highest level, moved by r²SCAN's step from its k-point to the true top, and the gap of 3.3 eV is DD-RSH-CAM's by our DFT code. DD-RSH-CAM's share of exact exchange falls from 100% at short range to 16% at long range, which is the inverse of the crystal's electronic permittivity, and is half way between at 0.4 Å.", "As the Fermi level rises through the gap, the defect's charge goes from +1 to −1. (+1/−1) lies 2.62 eV above the valence-band top and 0.69 eV below the conduction-band bottom. It takes more than one electron at once (negative U), and there the charge 0 lies 0.32 eV higher.", "Counting from the valence-band top, the study from r²SCAN's energies, in HSE06's gap of 2.7 eV, has (+1/−1) at 2.11 eV. That puts (+1/−1) 0.56 eV below HSE06's conduction-band bottom.", "At a charge of +1, it has 3 Zn at 2.11 to 2.36 Å, where S had 4 Zn at 2.35 Å (of which 1 Zn is now 3.50 Å away), and lies 0.5 Å off the site. At a charge of −1, it has 2 Zn at 1.99 Å, where S had 4 Zn at 2.35 Å (of which 2 Zn are now 2.85 Å away), and lies 1.1 Å off the site, and 2 Zn atoms have moved 0.6 to 0.8 Å towards the defect's site."]}, "run_times": {"this_property": ["Our DFT code, r²SCAN DFPT permittivity and Born charges with their ground state (12 atoms, 4×4×4 k-mesh, 6×6×6 k-mesh for the density and further k-points of its own for the field's response): 1.8 min on 16 vCPUs (AMD EPYC).", "Our DFT code, RPA@r²SCAN dielectric matrix at one q-point with its ground state (12 atoms, 3 k-points, 1,083 empty bands, 150 eV screening cutoff): 39 s on 16 vCPUs (AMD EPYC).", "Our DFT code, DD-RSH-CAM single point (12 atoms, 36 k-points): 78 s on 16 vCPUs (AMD EPYC).", "Our DFT code, DD-RSH-CAM's screened stand-in single point with band energies (12 atoms, 36 k-points, bands at 1 k-point): 69 s on 16 vCPUs (AMD EPYC).", "Our DFT code, r²SCAN single point (12 atoms, 36 k-points): 8 s on 4 vCPUs (AMD EPYC 9R45).", "Our DFT code, HSE06 single point with band energies (12 atoms, 36 k-points, bands at 1 k-point): 87 s on 16 vCPUs (AMD EPYC).", "Our DFT code, r²SCAN single point with band energies (12 atoms, 80 k-points, bands at 4 k-points): 19 s on 4 vCPUs (Intel Xeon).", "Our DFT code, r²SCAN DFPT Γ-point phonons, permittivity and Born charges with their ground state (12 atoms, 4×4×4 k-mesh, 6×6×6 k-mesh for the density and further k-points of its own for the field's response): 2.6 min on 16 vCPUs (AMD EPYC).", "pydefect, finite-size charge corrections, 13 runs: 2 to 3 s each on 4 vCPUs, summing to 28 s.", "Its runs, timed or not, include those on the perfect crystal, and the semilocal search for the defect's structures."]}}